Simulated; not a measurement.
{"formula": "Ge4TeSe3", "space_group": "R3m", "property": "a calculation that gave no result", "of": {"calculation": "a search for hops in a learned potential", "settings": {"ion": "Se", "by": "vacancy"}}, "method": {"name": "a search for hops in a learned potential, for the crystal as relaxed in r²SCAN+rVV10", "program": "UPET 0.3.1, and the DFT code"}, "notes": ["The remaining notes are on the crystal's structure and ground state.", "The ground state's two gaps alone don't show whether spin–orbit coupling has inverted the bands.", "With spin–orbit coupling a gap in r²SCAN+rVV10 is usually too narrow, unless the bands are inverted, so it needn't be nearer the real one than the gap without."], "caution": "The crystal's structure or ground state is in some doubt; see the notes after the results.", "structure": {"cell": {"a": 7.955, "c": 10.702}, "sites": [["Ge", "3a", 0, 0, 0], ["Ge", "9b", 0.1599, 0.8401, 0.3338], ["Te", "3a", 0, 0, 0.5296], ["Se", "9b", 0.1672, 0.8328, 0.8763]], "relaxed_in": "r²SCAN+rVV10", "starting_structure": "an ordered model of a disordered alloy, made by putting other elements into a structure from the Materials Project or the Crystallography Open Database and relaxing it with the learned potential PET-OMat"}, "ground_state": {"method": "r²SCAN+rVV10", "program": "dft", "energy_above_hull_meV_per_atom": 65, "magnetic_order": "none"}, "notes_on_the_results": {"notes": ["No barrier is given for Se by vacancies, since the search in the learned potential failed to reach the saddle of a hop that may decide the barrier, and a second search, in PET-OMat, gave no sound path either. So DFT had no sound path to calculate. The search ran in the learned potential PET-MAD, in a supercell of 64 atoms that repeats every 11.6 Å, with the crystal's lattice held. The vacancy and its saddles were then relaxed again in a cell of 256 atoms (19.7 Å), whose energies are given. The potential has no notion of charge. The vacancy is on a single site (1 atom of Ge has moved 1.1 Å). Energies are counted from the vacancy's lowest form. The lowest hops are one of 3.97 Å along a, with its saddle at 1.49 eV; one of 4.24 Å along ⟨1 −1 2⟩, at 1.73 eV; one of 3.99 Å along a, at 2.09 eV. Of 5 candidate hops, 3 were followed to a saddle. As the potential relaxes them, without DFT, the hops that it followed to a saddle cross the crystal in all three directions at 1.73 eV, which is at best an upper limit. That figure doesn't count as a value. Halfway along, and roughly relaxed by the potential in the smaller cell, one hop whose saddle wasn't reached lies at 1.68 eV. The search broke down there, so that is no result. Its band had its highest image at 5.21 eV when given up, which is no result either. The search was then repeated with PET-OMat as the potential. As the potential relaxes them, without DFT, the hops that it followed to a saddle cross the crystal in all three directions at 1.23 eV, which fails a check and may be far off. That figure doesn't count as a value. Halfway along, and roughly relaxed by the potential in the smaller cell, one hop whose saddle wasn't reached lies at 1.68 eV. The search broke down there, so that is no result. Its band had its highest image at 3.09 eV when given up, which is no result either. Every barrier, place, length and energy here, but the perfect crystal's, comes from structures that the learned potential relaxed and DFT didn't. Fixed settings of the search for hops, unless a run says otherwise: BFGS relaxes the defect's forms to 0.015 eV/Å or for 150 steps, whichever comes first. A band starts with 5 to 9 images between its ends, and has springs of 1 eV/Å² and the improved tangent. FIRE moves it to 0.3 eV/Å or for 25 steps, and then, with its top image climbing and looser limits for the others, to 0.04 eV/Å or for 80 steps. A band that passes a resting place is split there. A top image that hasn't settled is then moved on its own, by BFGS. A hop is given up if its ends relax to other places, if over 0.12 eV/Å is left on its top image, or if an atom jumps over 2.2 Å between images. In a larger cell BFGS relaxes each form and saddle to 0.01 eV/Å or for 110 steps, with a saddle kept from moving along its band. Any band still running 120 minutes into the search is stopped, and so is any relaxation at 180 minutes. Within one search, any second potential only recalculates the energies, with no atom moved, and its figures aren't given here.", "The remaining notes are on the crystal's structure and ground state.", "In r²SCAN+rVV10, a gap as narrow as this crystal's is often half the real one, or less."]}, "run_times": {"this_calculation": ["The learned potential PET-MAD, relaxations and nudged elastic bands for a vacancy's hops (63 atoms, at least 3 paths, minima and saddles relaxed again with 255 atoms): 13 min on 16 vCPUs (AMD EPYC).", "The learned potential PET-OMat, relaxations and nudged elastic bands for a vacancy's hops (63 atoms, at least 3 paths, minima and saddles relaxed again with 255 atoms): 6.2 min on 16 vCPUs (AMD EPYC).", "Together these used 5.1 vCPU-hours."]}}